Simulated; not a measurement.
{"formula": "CsNaSiH6", "space_group": "P312", "property": "effective masses", "method": {"name": "r²SCAN without spin–orbit coupling or phonons, as the bare bands' conductivity masses, averaged over each edge's carriers at 300 K", "program": "The DFT code and BoltzTraP2 26.3.1", "known_error": "In our tests against HSE06 with spin–orbit coupling, r²SCAN's mean masses were 8% off for the electrons of 12 semiconductors and 13% off for the holes of nine, which were mostly too light."}, "notes": ["A carrier's mass is the harmonic mean over directions.", "The distance to the next band is the least at one k-point, among the states within 0.1 eV of the edge.", "Coordinates of k are in the reciprocal axes of the conventional cell.", "The remaining notes are on the crystal's structure and ground state.", "The gap in r²SCAN is typically 20 to 30% too narrow, by our tests."], "values": {"electron_mass_mₑ": 0.47, "electron_masses_by_direction_mₑ": {"in the ab plane": 0.48, "along c": 0.44}, "electron_density_of_states_mass_mₑ": 0.46, "effective_density_of_conduction_states_at_300_K_per_cm3": 7.9e+18, "conduction_bottom_at": "Γ", "distance_to_the_next_conduction_band_eV": 1.55, "hole_mass_mₑ": 2.1, "hole_masses_by_direction_mₑ": {"in the ab plane": 2.9, "along c": 1.3}, "hole_density_of_states_mass_mₑ": 3.2, "effective_density_of_valence_states_at_300_K_per_cm3": 1.5e+20, "valence_top_at": "near k = (0.34, 0.32, 0.12)", "distance_to_the_next_valence_band_eV": 0.11}, "structure": {"cell": {"a": 5.29, "c": 5.981}, "sites": [["Cs", "1a", 0, 0, 0], ["Na", "1d", "1/3", "2/3", 0.5], ["Si", "1f", "2/3", "1/3", 0.5], ["H", "6l", 0.4241, 0.0836, 0.6564]], "relaxed_in": "r²SCAN", "starting_structure": "a calculated one from the Alexandria database"}, "ground_state": {"method": "r²SCAN", "program": "dft", "energy_above_hull_meV_per_atom": 51, "magnetic_order": "none"}, "run_times": {"this_property": ["r²SCAN single point with band energies, 3 runs (9 atoms, 81 k-points): from 8 s (bands at 1 k-point) to 17 s (bands at 82 k-points) on 4 vCPUs (Intel Xeon), summing to 42 s.", "r²SCAN single point with band energies, 3 runs (9 atoms, 81 k-points): from 6 s (bands at 242 k-points) to 11 s (bands at 320 k-points) on 16 vCPUs (Intel Xeon), summing to 26 s.", "BoltzTraP2, band interpolation and Boltzmann transport (9 atoms, 3 bands, 343 irreducible k-points): 7 s on 4 vCPUs (AMD EPYC).", "Together these used 10 vCPU-minutes."]}}